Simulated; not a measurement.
{"formula": "LaY4Te6", "space_group": "Cmcm", "property": "plasma frequency and Fermi velocity", "method": {"name": "r²SCAN+rVV10", "program": "The DFT code and BoltzTraP2 26.3.1", "known_error": "In our tests on 28 metals, its plasma frequencies missed the measured ones by 13% in the median and were mostly too high, most of all in the magnets Fe and FeSn, at 1.7 and 2.6 times the measured."}, "notes": ["BoltzTraP2 interpolated the bands from 172 irreducible k-points. The sums over the Fermi surface are at 300 K, without spin–orbit coupling. The plasma frequency is Drude's, unscreened. All electrons are taken to have one mean free path λ, which isn't calculated. Correlations that make electrons heavier are left out."], "structure": {"cell": {"a": 4.329, "b": 14.229, "c": 22.215}, "sites": [["La", "4c", 0, 0.1562, 0.25], ["Y", "8f", 0, 0.0899, 0.6245], ["Y", "8f", 0, 0.3564, 0.5364], ["Te", "4a", 0, 0, 0], ["Te", "4c", 0, 0.8231, 0.25], ["Te", "8f", 0, 0.2669, 0.092], ["Te", "8f", 0, 0.4497, 0.6629]], "relaxed_in": "r²SCAN+rVV10", "starting_structure": "a calculated one from the Alexandria database"}, "values": {"plasma_frequency_eV": 2.76, "rms_fermi_velocity_1e5_m_per_s": 4.89, "resistivity_times_mean_free_path_1e-16_ohm_m2": 33.6, "lowest_plasma_frequency_eV": 1.13, "highest_plasma_frequency_eV": 3.41, "resistivity_times_mean_free_path_along_best_axis_1e-16_ohm_m2": 23.2, "resistivity_times_mean_free_path_along_worst_axis_1e-16_ohm_m2": 160}, "ground_state": {"method": "r²SCAN+rVV10", "program": "dft", "energy_above_hull_meV_per_atom": 21, "magnetic_order": "none"}, "notes_on_the_results": {"notes": ["The plasma frequency is 3.41 eV along b, 3.16 along a and 1.13 along c, with a root mean square of 2.76. On their own k-mesh, these sums have 0.38 states per eV and atom at the Fermi level.", "The resistivity times λ is 23.2 × 10⁻¹⁶ Ω m² along b, 25.1 along a and 160 along c, with a harmonic mean of 33.6."]}, "run_times": {"this_property": ["r²SCAN+rVV10 single point with band energies, 5 runs (22 atoms, 96 k-points): from 40 s (bands at 48 k-points) to 2.4 min (bands at 320 k-points) on 16 vCPUs, summing to 7.7 min.", "BoltzTraP2, band interpolation and Boltzmann transport, 3 runs (22 atoms, 9 bands): from 3 s (48 irreducible k-points) to 4 s (72 irreducible k-points) on 4 vCPUs (AMD EPYC), summing to 10 s.", "Together these used 2.1 vCPU-hours."]}}